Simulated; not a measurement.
{"formula": "LuSn2", "space_group": "Cmcm", "property": "relaxed structure and formation energy", "method": {"name": "r²SCAN", "program": "dft", "known_error": "On alloys and other crystals with few anions or none in our tests, it missed measured formation enthalpies by 0.05 eV per atom and volumes by 1.5% on average. Its competing phases and elements may have used one too. Put on one zero, their energies agreed within 0.13 meV per atom in nine of ten, but about one magnetic run in fifty ended in another state."}, "notes": ["A learned potential took the relaxation's first steps, and DFT finished it. No distortion of lower symmetry was looked for, except any that an order of spins or orbitals brings, so the crystal may be unstable against one.", "The values with spin–orbit coupling rest on a further run, with no atom moved. All the others leave it out.", "The hull is built from a list of measured and predicted phases of these elements, in the same method. Most of those were relaxed by a learned potential and then loosely by DFT, which in a few left the potential's cell as it was.", "The states at the Fermi level are averaged over about 0.1 eV.", "A label such as Sn1 counts that element's sites, in the structure's order.", "r²SCAN puts grey tin, the reference for Sn, about 0.1 eV per atom too far below white tin, the metal (against the real difference in Mehl et al., arXiv:2010.07168). So a metal's formation energy can be about 0.1 eV too high for each Sn atom, as our fit to measured intermetallics also finds, with a wide scatter. That changes its energy above the hull only where elemental Sn is a competing phase."], "caution": "Some of these results are doubtful; see the notes after them.", "values": {"formation_energy_eV_per_atom": -0.506, "energy_above_hull_meV_per_atom": 0, "cohesive_energy_eV_per_atom": 4.12, "band_gap_eV": 0.0, "states_at_fermi_level_per_eV_per_atom": 0.37, "unenhanced_sommerfeld_coefficient_mJ_per_K2_per_mol_of_atoms": 0.88, "density_g_per_cm3": 9.13, "volume_Å3_per_atom": 24.99, "magnetic_order": "none", "formation_energy_with_spin_orbit_eV_per_atom": -0.506, "band_gap_with_spin_orbit_eV": 0.0, "states_at_fermi_level_with_spin_orbit_per_eV_per_atom": 0.38, "dimensions_of_bonding": 3, "is_polar": false, "nearest_neighbours_Å": {"Sn–Sn": 2.97, "Lu–Sn": 3.1}, "neighbours": {"Lu": "10 Sn (4 at 3.10, 4 at 3.25 and 2 at 3.40 Å)", "Sn1": "2 Sn at 2.97 Å and 6 Lu (4 at 3.10 and 2 at 3.40 Å)", "Sn2": "4 Sn at 3.05 Å and 4 Lu at 3.25 Å"}, "shortest_distances_of_other_pairs_Å": {"Lu–Lu": 3.86}, "lowest_mixture_of_other_formulas": [{"formula": "Lu2Sn5", "space_group": "Pmmn", "share_of_atoms": 0.8, "formation_energy_eV_per_atom": -0.426, "structure_is_by_analogy": true}, {"formula": "Lu11Sn10", "space_group": "I4/mmm", "share_of_atoms": 0.2, "formation_energy_eV_per_atom": -0.705, "structure_is_by_analogy": true}], "energy_above_that_mixture_meV_per_atom": -24}, "structure": {"cell": {"a": 4.326, "b": 16.143, "c": 4.295}, "sites": [["Lu", "4c", 0, 0.0992, 0.25], ["Sn", "4c", 0, 0.4365, 0.25], ["Sn", "4c", 0, 0.7495, 0.25]], "relaxed_in": "r²SCAN", "before_relaxation": {"source": "a calculated one from the Materials Project", "space_group": "Cmcm", "cell": {"a": 4.325, "b": 16.265, "c": 4.28}, "sites": [["Lu", "4c", 0, 0.1, 0.25], ["Sn", "4c", 0, 0.4375, 0.25], ["Sn", "4c", 0, 0.7485, 0.25]]}}, "notes_on_the_results": {"notes": ["The formation energy is relative to hcp Lu (ferromagnetic in r²SCAN, unlike the real metal; the moments lower it by about 25 meV per atom) and grey Sn.", "Another structure of this formula, one built by analogy with a form of ScSn₂, in space group I4_1/amd, lies 1 meV per atom above the crystal, which counts as a tie, and has nearly the same volume.", "The relaxed crystal is itself among the listed phases, one from the Materials Project, and the Materials Project or the COD lists a sample in its space group.", "No lower state came from starting with parallel spins."]}, "run_times": {"relaxation_and_ground_state": ["r²SCAN single point, 5 runs (6 atoms): from 9 s (224 k-points, light settings) to 18 s (576 k-points) on 4 vCPUs (AMD EPYC), summing to 66 s.", "r²SCAN relaxation (6 atoms, 280 k-points, 6 steps): 25 s on 4 vCPUs (AMD EPYC).", "r²SCAN relaxation (6 atoms, 576 k-points, 5 steps): 10 s on 16 vCPUs (AMD EPYC).", "r²SCAN single point with band energies (6 atoms, 320 k-points, bands at 262 k-points): 8 s on 16 vCPUs (AMD EPYC).", "r²SCAN single point with density of states (6 atoms, 189 k-points, 1,512-point k-mesh for the density of states): 17 s on 4 vCPUs (AMD EPYC).", "r²SCAN+SOC single point with density of states (6 atoms, 189 k-points, 1,512-point k-mesh for the density of states): 29 s on 16 vCPUs (AMD EPYC).", "Together these used 20 vCPU-minutes."]}}